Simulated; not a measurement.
{"formula": "Ba2Cu2Cd2S5", "space_group": "C2/m", "property": "point defect", "of": {"defect": "Cu vacancy"}, "method": {"name": "HSE06 supercell at one k-point, with the atoms held where r²SCAN left them after a search in PBEsol, and corrected for its size", "program": "VASP 6.6.1, with our DFT code for the band gap and the permittivities, and pydefect 0.10.1 for the correction", "known_error": "This sort of defect wasn't checked systematically, but donors' levels deeper than 0.1 eV were 0.3 eV from measured ones on average, and anion vacancies' 0.5 eV; it binds localised holes less deeply than our study in r²SCAN, by up to 2 eV in the widest gaps."}, "notes": ["Charges from +1 to −1 were calculated, in a supercell of 55 atoms whose images lie 10.1 Å apart. There, at one mean-value k-point, away from Γ, VASP relaxed eight defect structures with PBEsol, and then, with r²SCAN, the best at each charge that the defect held. A relaxation stops, often at its first step in the second functional, once it is predicted to gain under 4 meV more in the first or 8 meV in the second, and that gain is counted. One that runs out of steps may have up to 50 meV left. The size correction (after Kumagai and Oba) uses a static permittivity of 11.6 to 19.9 by axis.", "A shallow level's depth isn't the hybrid's own, since the model takes its mass and permittivity from the study in r²SCAN.", "The remaining notes are on the crystal's structure and ground state.", "r²SCAN puts Cu's and Ag's filled d levels too high, so such a compound's gap is typically 0.6 to 1.1 eV too narrow, and can close."], "caution": "Some of these results are doubtful; see the notes after them.", "values": {"host_band_gap_eV": 2.19, "stable_charges": [0, -1], "further_charges_may_be_stable": true, "transition_levels": [{"charges": "0/-1", "above_valence_band_eV": 0.06, "below_conduction_band_eV": 2.14, "kind": "shallow acceptor"}]}, "structure": {"cell": {"a": 14.717, "b": 4.102, "c": 9.204, "beta": 113.58}, "sites": [["Ba", "4i", 0.3298, 0, 0.8038], ["Cu", "4i", 0.3759, 0, 0.4533], ["Cd", "4i", 0.0503, 0, 0.7572], ["S", "2a", 0, 0, 0], ["S", "4i", 0.1285, 0, 0.4409], ["S", "4i", 0.3369, 0, 0.1852]], "relaxed_in": "r²SCAN", "starting_structure": "a calculated one from the Open Quantum Materials Database"}, "ground_state": {"method": "r²SCAN", "program": "our DFT code", "energy_above_hull_meV_per_atom": 9, "magnetic_order": "none"}, "notes_on_the_results": {"notes": ["VASP then ran HSE06 on two of the defect's structures and on the perfect cell, with the atoms held. Those are the states that were stable in r²SCAN or might become so, and the hybrid hasn't tested any other charge. The valence-band top is the perfect cell's highest level, moved by r²SCAN's step from its k-point to the true top, and the gap of 2.2 eV is HSE06's by our DFT code.", "As the Fermi level rises through the gap, the defect's charge goes from 0 to −1. (0/−1) is shallow: no deeper state of its hole was found, and a hydrogen-like model with a calculated band mass of 0.81 free-electron masses binds it by roughly 0.055 eV. No positive state was found to be stable in the gap (but no starting structure put a second hole into the first one's distortion).", "Counting from the valence-band top, the study from r²SCAN's energies, in the same gap, has (0/−1) at 0.21 eV. That study's energy at a charge of 0 isn't plain r²SCAN's, whose self-interaction tends to spread a carrier. The trapped hole's energy is taken from its orbital, as calculated in the same structure without that carrier.", "At a charge of −1, its 3 nearest S (at first 2.29 Å away) move about 0.15 Å outwards.", "In HSE06 some of the charge is in a band at a charge of 0, so that state is left out.", "These further numbers aren't settled. A state at a charge of 0 isn't counted, since some of the charge is in a band. If it is counted, then by HSE06's own states, at 0 and −1, (0/−1) lies 0.11 eV above the valence-band top. The energy of so spread a hole depends on the cell. At its one k-point, the perfect crystal's highest filled level lies 0.21 eV below the valence-band top, and the hole gains up to 0.10 eV by exchange with itself."]}, "run_times": {"this_property": ["Our DFT code, r²SCAN single point (11 atoms, 36 k-points): 12 s on 4 vCPUs (Intel Xeon).", "Our DFT code, HSE06 single point with band energies (11 atoms, 60 k-points, bands at 5 k-points): 3.1 min on 16 vCPUs (Intel Xeon).", "Our DFT code, r²SCAN single point with band energies (11 atoms, 108 k-points, bands at 4 k-points): 21 s on 4 vCPUs (Intel Xeon).", "Our DFT code, r²SCAN DFPT Γ-point phonons, permittivity and Born charges with their ground state (11 atoms, 108 k-points, further k-points of its own for the field's response): 80 s on 16 vCPUs (AMD EPYC).", "pydefect, finite-size charge corrections, 17 runs: 2 to 5 s each on 4 vCPUs, summing to 46 s.", "Its runs, timed or not, include those on the perfect crystal, and the semilocal search for the defect's structures."]}}